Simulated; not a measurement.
{"formula": "WS2", "space_group": "P-6m2", "property": "piezoelectric response", "method": {"name": "r²SCAN+rVV10, from the Berry phases and stresses of strained cells, the Born charges and the vibrations at Γ, at 0 K, with the response to a field in r²SCAN", "program": "dft", "known_error": "In our tests of r²SCAN on three crystals like wurtzite, d₃₃ was 2 to 20% from the measured one, and a soft crystal's coefficients, or those whose electrons' and atoms' parts largely cancel, can be much further off."}, "notes": ["The coefficients are the independent ones of one domain, in Voigt's notation, with x along a and y in the plane of a and b. e is for a held strain, and d for a free crystal. Both change sign in the inverted crystal.", "The values leave out spin–orbit coupling.", "The remaining notes are on the crystal's structure and ground state.", "The gap in r²SCAN+rVV10 is typically 20 to 30% too narrow, by our tests.", "With spin–orbit coupling a gap in r²SCAN+rVV10 is usually too narrow, so it needn't be nearer the real one than the gap without."], "structure": {"cell": {"a": 3.168, "c": 6.833}, "sites": [["W", "1a", 0, 0, 0], ["S", "2h", "1/3", "2/3", 0.2288]], "relaxed_in": "r²SCAN+rVV10", "starting_structure": "a calculated one from the Alexandria database"}, "values": {"largest_longitudinal_e_C_per_m2": null, "largest_longitudinal_d_pC_per_N": null, "largest_shear_d_pC_per_N": null, "size_of_hydrostatic_d_pC_per_N": null, "largest_longitudinal_g_mV_m_per_N": null, "largest_thickness_coupling_k2_percent": null, "largest_shear_thickness_coupling_k2_percent": null, "largest_clamped_film_e31f_C_per_m2": null, "largest_harvesting_figure_GPa": null, "e_C_per_m2": null, "d_pC_per_N": null}, "ground_state": {"method": "r²SCAN+rVV10", "program": "dft", "energy_above_hull_meV_per_atom": 24, "magnetic_order": "none"}, "notes_on_the_results": {"notes": ["No reliable coefficients were found. With the atoms free, the lowest eigenvalue of the elastic constants, which counts a shear's constant twice, is −15.3 GPa, and still −11.6 GPa with the vibrations and strains stiffened by their likely error, so in this method the structure is mechanically unstable. The lowest eigenvalue belongs to the strain ε₄, with x along a and y in the plane of a and b. What the strained cells gave in r²SCAN+rVV10 follows. Those numbers are for a cell that is held in this shape, and don't count as results. Elastic constants, with the atoms free and no field: C₁₁ = 234, C₁₂ = 52.6, C₁₃ = 4.8, C₃₃ = 35.3 and C₄₄ = −7.6 GPa. Piezoelectric stress coefficient, with x along a and y in the plane of a and b: e₂₂ = −0.31 C/m².", "The remaining notes are on the crystal's structure and ground state.", "The crystal lies 24 meV per atom above another structure of this formula, a measured one (COD 9012191) in space group P6_3/mmc."]}, "run_times": {"this_property": ["r²SCAN+rVV10 finite-difference Γ-point phonons with their ground state (3 atoms, 324 k-points): 20 s on 4 vCPUs (AMD EPYC).", "r²SCAN DFPT permittivity and Born charges with their ground state (3 atoms, 324 k-points, further k-points of its own for the field's response): 16 s on 4 vCPUs (AMD EPYC).", "r²SCAN+rVV10 single point with Berry-phase polarisation, 5 runs (3 atoms, 605 k-points): 5 to 11 s each on 4 vCPUs (AMD EPYC), summing to 35 s.", "Together these used 4.7 vCPU-minutes."]}}